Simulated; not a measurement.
{"formula": "Sb2O5", "space_group": "C2/c", "property": "relaxed structure and ground state", "method": {"name": "r²SCAN", "program": "VASP 6.6.1", "in_general": "The crystal is relaxed with density functional theory in VASP, a plane-wave PAW code, using r²SCAN, a meta-GGA functional, with spin. DFT starts from a learned potential's guess (PET-MAD or PET-OMat) where that lies near the starting structure, and from the starting structure too where the guess goes far. A few collinear magnetic orders are tried wherever a moment survives, and the relaxation keeps the starting symmetry unless such an order lowers it. All this is at 0 K, for perfectly ordered crystals, without zero-point energy, spin–orbit coupling, a Hubbard U or long-range dispersion forces. VASP gives the energies, forces and stresses, and our own optimiser moves the atoms and the cell, with the stress corrected for the finite cutoff.", "caveats": ["This is the usual monoclinic Sb₂O₅. An early report has it as cubic."]}, "structure": {"cell": {"a": 12.708, "b": 4.812, "c": 5.453, "beta": 103.72}, "sites": [["Sb", "8f", 0.1381, 0.2408, 0.2806], ["O", "4e", 0, 0.4195, 0.25], ["O", "8f", 0.1027, 0.0854, 0.9506], ["O", "8f", 0.2026, 0.4208, 0.6236]], "relaxed_in": "r²SCAN", "starting_structure": "a measured one from the Crystallography Open Database", "before_relaxation": {"space_group": "C2/c", "cell": {"a": 12.646, "b": 4.782, "c": 5.425, "beta": 103.91}, "sites": [["Sb", "8f", 0.1378, 0.2409, 0.2798], ["O", "4e", 0, 0.4194, 0.25], ["O", "8f", 0.1029, 0.0853, 0.949], ["O", "8f", 0.2029, 0.4201, 0.6248]]}}, "values": {"volume_Å3_per_atom": 11.57, "density_g_per_cm3": 6.63, "formation_energy_eV_per_atom": -1.402, "cohesive_energy_eV_per_atom": 4.13, "band_gap_eV": 1.3, "least_direct_gap_eV": 1.35, "magnetic_order": "none"}, "measured": ["Measured at an unlisted temperature: a = 12.646 Å, b = 4.782 Å, c = 5.425 Å and β = 103.91° (Jansen, Acta Crystallographica B, 1979; COD 9011205). The relaxed volume is 1.7% larger. In the measured cell, the relaxed fractional coordinates put every atom within 0.01 Å of its measured place."], "notes_on_the_results": {"notes": ["Relaxed Sb₂O₅: space group C2/c, 14 atoms in the primitive cell, 11.57 Å³ per atom, 6.63 g/cm³", "Neighbours: Sb has 6 O at 1.90 to 2.12 Å [SbO₆ octahedron, uneven bonds, angles 77 to 96°]. O1 has 2 Sb at 1.93 Å (127° apart). O2 has 2 Sb at 1.90 and 1.93 Å (138° apart). O3 has 3 Sb (1 at 2.05, 1 at 2.10 and 1 at 2.12 Å). The shortest Sb–Sb distance is 3.25 Å.", "Formation energy: −1.402 eV per atom, from rhombohedral Sb (space group R-3m) and O₂ molecules.", "Cohesive energy: 4.13 eV per atom, from free atoms. The elements' own are Sb 2.53, O 2.81.", "Magnetism: no moments survive from a start with parallel spins.", "Band gap (r²SCAN): 1.30 eV, indirect, from a point near k = (0.24, 0, −0.14) to Γ. At their nearest, the two edges' k-points lie 0.19 Å⁻¹ apart. The least direct gap is 1.35 eV, at Γ. Here k is in the reciprocal axes of the conventional cell."]}, "run_times": {"this_calculation": ["VASP, r²SCAN single point (14 atoms, 36 k-points, spin-polarised, light settings): 3.5 min on 4 vCPUs (Intel Xeon).", "VASP, r²SCAN single point (14 atoms, 120 k-points): 2.1 min on 16 vCPUs (AMD EPYC).", "The learned potential PET-OMat, finite-difference Hessian to precondition DFT's relaxation (14 atoms): 14 s on 4 vCPUs (AMD EPYC).", "VASP, r²SCAN relaxation (14 atoms, 36 k-points, 2 steps): 79 s on 16 vCPUs (AMD EPYC).", "VASP, r²SCAN single point with band energies (14 atoms, 60 k-points, bands at 150 k-points): 6.4 min on 16 vCPUs (AMD EPYC).", "Together these used 2.9 vCPU-hours."]}}